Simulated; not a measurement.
{"material": "amorphous SiO₂/largely crystalline HfO₂ with an oxide layer of 50% Tc and 50% Yb", "family": "dipole layers between amorphous silica and largely crystalline hafnia", "design": {"dopant": "Tc", "codopant": "Yb", "share": 50}, "added_cations_1e14_per_cm2": {"Tc": 3.63, "Yb": 3.63}, "method": "Learned potentials made this structure. NEP89 quenched the two films, and PET-MAD relaxed them, and then, with every mass set to 25 u, melted the middle of the stack at 5000 K, held it at 3200 K for 4.5 ps, cooled it to 1400 K in 9 ps and then to 100 K, and relaxed it. r²SCAN in VASP at 420 eV (PAW, Γ point, dipole correction) then relaxed it for up to 12 steps, towards 0.12 eV/Å. Atoms tagged 0 stayed where the potentials put them, and those tagged 2 moved as one body. A threshold shift is the vacuum step of a blank, which is the same stack with a layer of HfO₂, less this stack's. The learned potential is poor for open 4f shells, so it melted Lu in place of Yb, and only the DFT relaxation tells the two apart. There Yb is trivalent, with its 4f electrons held in the core, so their levels are left out of the gap. In trials with Tc alone, no chain of bonds joined the silica to the hafnia in 8 of 11 cells. The shift of such a cell is that of two separate faces with the oxide between them, and not of a bonded gate stack. Our DFT code has no PAW file of Eu, Gd or Yb with 4f in the core, so VASP calculated these cells. The undoped ones are our DFT code's.", "check_against_measurements": "This method missed its check: for six elements, differences between mean shifts were 0.32 V off, where 0.25 was allowed and predicting no change gives 0.44. That supports a large change's direction, and not its size. The other quantities are unchecked. No measured shift was compared for Tc. No measured shift was compared for Yb.", "limits": "There is no silicon channel, gate metal or fixed charge, and the layer was put at the interface by hand. The potentials have no explicit long-range electrostatics. PET-MAD's energies favour large dipoles more than r²SCAN's do, so it probably exaggerates differences between layers. The slab's free faces can set its gap. The melt's height is fixed by an assumed volume for each oxide, which the added thickness mostly repeats.", "note": "This is one small glass. Its step scatters from glass to glass by 0.6 to 1.2 V, depending on the layer, so only the mean of many is a prediction. A state's shares are of its weight inside VASP's PAW spheres, and another division would give other shares.", "zero_of_the_shifts": "The blank only adds HfO₂ to HfO₂, which should shift nothing, yet its vacuum step lies 0.26 ± 0.05 V from that of the stack with no layer, for an unknown cause. So the zero of these shifts is unsure by about that much, and those from the blank were mostly more negative than the measured ones.", "r2SCAN": {"vacuum_step_hafnia_less_silica_eV": 0.219, "slab_gap_eV": 0.903, "highest_filled_state_shares": {"O": 0.95, "Si": 0.0, "Hf": 0.05, "Yb": 0.0, "Tc": 0.0}, "lowest_empty_state_shares": {"O": 0.38, "Si": 0.0, "Hf": 0.01, "Yb": 0.02, "Tc": 0.6}, "threshold_shift_V": -1.486, "largest_force_left_eV_per_angstrom": 0.22, "dopants": {"Tc": {"effective_coordination_number": 3.94, "oxygen_bond_angstrom": 1.72, "share_of_its_oxygens_on_Si": 0.12, "share_of_its_oxygens_on_Hf": 0.12}, "Yb": {"effective_coordination_number": 5.42, "oxygen_bond_angstrom": 2.202, "share_of_its_oxygens_on_Si": 0.3, "share_of_its_oxygens_on_Hf": 0.5}}, "Si_O_Si_bridges": 43, "oxygens_on_one_Si": 10, "O_O_bonds": 0}, "structure_from_the_learned_potentials": {"cell_angstrom": [10.5, 10.5, 31.0], "elements": "O O Si O O O O O O Si Si O Si Si Si O O O Si O O O Si O O O Si Si O O Si O O O Si O Si O O Si O O O O O Si O Si O Si Si O O Si Si Si O O O O O Si O O O O Si Si O O O O Hf O O Hf Hf O O Hf O O O Hf O O O O O O O O O Hf O O O Hf Hf O O Hf O Hf O O Hf O Hf O Hf O O O Hf O Hf Hf O O O O O Hf Hf O Hf Hf Hf Hf O O O O O O Hf O O O O Hf O O O O O O O O Yb Tc O O O O O O O Tc O Tc Yb O Tc O O O Yb O O Yb", "tags": "0111101110000010111110111110000101101110001000100110001101101110110101012112212111112221121122221122211112222121211112222211211211111122112222221111111111111111111111111111", "positions_angstrom": [[4.499, 5.243, 8.184], [2.109, 2.72, 9.66], [4.287, 8.555, 15.617], [4.675, 8.562, 12.188], [1.1, 10.13, 10.565], [5.368, 9.921, 8.014], [1.693, 10.152, 13.077], [7.292, 8.167, 13.071], [0.082, 6.055, 10.44], [0.792, 3.009, 8.835], [7.914, 2.068, 6.56], [8.447, 5.785, 8.694], [2.76, 0.124, 5.82], [0.438, 2.083, 6.05], [9.241, 6.732, 9.797], [2.792, 8.955, 5.406], [2.331, 7.319, 11.614], [9.788, 8.25, 9.343], [8.727, 7.787, 12.406], [8.275, 6.925, 11.074], [9.252, 0.37, 9.858], [0.823, 3.657, 5.665], [3.838, 7.987, 10.944], [5.992, 1.028, 10.028], [9.497, 9.131, 11.798], [7.991, 2.015, 11.422], [2.715, 3.256, 11.057], [3.788, 9.513, 8.208], [1.086, 4.467, 8.116], [6.609, 2.054, 5.555], [2.963, 7.455, 6.237], [4.708, 6.704, 10.422], [4.731, 3.863, 5.93], [2.642, 1.84, 11.876], [4.045, 5.41, 9.686], [4.02, 1.155, 5.401], [1.61, 5.934, 10.877], [1.365, 0.715, 17.011], [6.09, 2.942, 14.994], [8.201, 5.135, 7.237], [9.337, 1.757, 5.807], [6.716, 5.608, 6.668], [0.047, 1.552, 11.906], [8.079, 3.522, 7.264], [2.84, 0.066, 7.439], [6.01, 0.874, 8.43], [4.104, 4.038, 10.591], [5.057, 2.26, 6.088], [9.622, 5.495, 6.466], [9.43, 1.74, 10.741], [6.526, 1.326, 11.524], [3.342, 8.028, 7.714], [1.396, 0.926, 5.36], [5.08, 5.308, 6.655], [1.434, 0.661, 11.88], [5.96, 9.074, 13.054], [7.493, 1.018, 7.751], [2.823, 8.112, 15.028], [8.876, 3.809, 17.875], [1.676, 6.366, 6.254], [2.506, 5.884, 9.558], [7.235, 0.941, 18.648], [9.948, 2.934, 9.752], [4.261, 6.503, 5.857], [3.631, 9.18, 9.85], [9.869, 7.201, 13.354], [0.707, 5.04, 6.604], [10.07, 9.55, 10.329], [0.707, 1.94, 7.632], [1.829, 4.52, 11.681], [5.08, 1.998, 7.701], [6.423, 0.017, 12.458], [9.042, 4.74, 24.101], [5.672, 10.266, 21.785], [0.385, 10.255, 19.927], [3.791, 2.153, 25.207], [7.291, 2.154, 25.209], [3.829, 2.648, 19.893], [5.54, 6.102, 25.582], [0.29, 6.709, 18.256], [1.946, 10.247, 22.01], [5.433, 7.603, 21.679], [9.198, 5.036, 22.008], [9.144, 8.904, 20.051], [0.287, 8.877, 23.825], [9.043, 3.298, 25.631], [3.79, 8.876, 23.822], [0.546, 7.71, 20.02], [0.155, 2.46, 19.706], [3.794, 6.154, 23.623], [7.201, 8.121, 20.006], [8.266, 1.148, 17.451], [7.285, 8.875, 23.824], [9.035, 9.989, 24.108], [7.288, 6.156, 23.623], [9.036, 0.854, 25.581], [1.967, 2.227, 21.641], [0.31, 6.346, 21.573], [5.538, 9.992, 24.111], [7.295, 3.626, 23.815], [2.039, 3.295, 25.625], [2.077, 9.084, 20.381], [0.122, 5.256, 19.717], [5.469, 3.903, 20.097], [9.918, 5.961, 16.46], [0.291, 6.156, 23.622], [5.543, 4.742, 24.1], [5.539, 0.857, 25.588], [0.287, 7.399, 25.211], [9.075, 7.52, 21.579], [3.789, 7.4, 25.211], [9.375, 8.117, 18.239], [9.034, 8.544, 25.636], [5.406, 5.03, 21.923], [0.212, 1.12, 21.475], [1.942, 5.014, 21.93], [7.225, 6.584, 21.504], [0.289, 2.153, 25.205], [2.038, 6.1, 25.578], [3.793, 3.624, 23.813], [2.039, 0.854, 25.578], [0.286, 0.905, 23.622], [7.257, 5.128, 20.184], [7.329, 1.187, 21.573], [7.285, 7.4, 25.212], [5.945, 10.482, 18.606], [4.086, 6.155, 18.036], [2.038, 9.987, 24.106], [5.427, 9.118, 20.082], [3.797, 6.437, 21.537], [3.658, 10.325, 20.081], [1.532, 5.173, 14.791], [5.474, 4.818, 18.317], [2.163, 7.608, 21.794], [3.796, 0.905, 23.624], [2.038, 8.543, 25.634], [3.815, 1.313, 21.454], [1.684, 8.7, 17.908], [7.286, 0.906, 23.625], [0.291, 3.625, 23.811], [5.536, 8.547, 25.64], [2.042, 4.739, 24.1], [9.039, 6.102, 25.58], [5.541, 3.3, 25.626], [3.64, 5.217, 19.944], [2.099, 6.126, 17.749], [5.583, 2.446, 12.231], [5.395, 9.079, 14.571], [0.554, 9.184, 15.454], [7.005, 2.365, 19.539], [10.185, 1.897, 17.757], [1.863, 9.648, 16.472], [3.887, 7.769, 19.6], [4.437, 4.686, 13.623], [7.154, 4.69, 13.171], [7.251, 5.295, 16.044], [8.09, 0.202, 19.865], [1.116, 3.483, 17.09], [5.621, 2.329, 21.697], [2.235, 4.017, 15.809], [9.084, 10.229, 22.02], [5.826, 3.728, 13.533], [8.936, 3.86, 20.232], [3.738, 4.594, 16.439], [8.761, 4.655, 16.332], [3.66, 9.96, 16.358], [8.983, 2.308, 21.697], [2.559, 2.644, 14.896], [1.254, 8.173, 13.528], [9.214, 3.56, 15.131], [4.801, 7.543, 16.73], [1.985, 3.739, 20.145]]}, "structure_after_r2SCAN": {"cell_angstrom": [10.5, 10.5, 31.0], "elements": "O O Si O O O O O O Si Si O Si Si Si O O O Si O O O Si O O O Si Si O O Si O O O Si O Si O O Si O O O O O Si O Si O Si Si O O Si Si Si O O O O O Si O O O O Si Si O O O O Hf O O Hf Hf O O Hf O O O Hf O O O O O O O O O Hf O O O Hf Hf O O Hf O Hf O O Hf O Hf O Hf O O O Hf O Hf Hf O O O O O Hf Hf O Hf Hf Hf Hf O O O O O O Hf O O O O Hf O O O O O O O O Yb Tc O O O O O O O Tc O Tc Yb O Tc O O O Yb O O Yb", "tags": "0111101110000010111110111110000101101110001000100110001101101110110101012112212111112221121122221122211112222121211112222211211211111122112222221111111111111111111111111111", "positions_angstrom": [[4.499, 5.243, 8.184], [2.088, 2.699, 9.683], [4.302, 9.288, 15.623], [4.598, 8.626, 12.195], [1.06, 10.106, 10.664], [5.368, 9.921, 8.014], [1.592, 10.202, 13.182], [7.159, 8.216, 13.058], [0.049, 6.081, 10.468], [0.792, 3.009, 8.835], [7.914, 2.068, 6.56], [8.447, 5.785, 8.694], [2.76, 0.124, 5.82], [0.438, 2.083, 6.05], [9.208, 6.747, 9.815], [2.792, 8.955, 5.406], [2.289, 7.347, 11.608], [9.758, 8.27, 9.37], [8.602, 7.856, 12.398], [8.215, 6.961, 11.067], [9.281, 0.425, 9.829], [0.823, 3.657, 5.665], [3.779, 8.011, 10.955], [5.95, 1.153, 10.002], [9.323, 9.213, 11.777], [7.988, 2.1, 11.371], [2.685, 3.259, 11.079], [3.788, 9.513, 8.208], [1.086, 4.467, 8.116], [6.609, 2.054, 5.555], [2.963, 7.455, 6.237], [4.657, 6.732, 10.42], [4.731, 3.863, 5.93], [2.606, 1.847, 11.914], [4.014, 5.423, 9.683], [4.02, 1.155, 5.401], [1.58, 5.956, 10.892], [1.123, 1.329, 16.326], [6.101, 3.481, 14.979], [8.201, 5.135, 7.237], [9.337, 1.757, 5.807], [6.716, 5.608, 6.668], [0.016, 1.594, 11.913], [8.079, 3.522, 7.264], [2.84, 0.066, 7.439], [6.01, 0.874, 8.43], [4.067, 4.045, 10.587], [5.057, 2.26, 6.088], [9.622, 5.495, 6.466], [9.429, 1.79, 10.726], [6.516, 1.446, 11.485], [3.342, 8.028, 7.714], [1.396, 0.926, 5.36], [5.08, 5.308, 6.655], [1.385, 0.679, 11.949], [5.899, 9.214, 12.985], [7.493, 1.018, 7.751], [2.815, 8.734, 15.139], [9.024, 4.578, 17.692], [1.676, 6.366, 6.254], [2.469, 5.885, 9.561], [7.319, 1.825, 18.548], [9.947, 2.979, 9.739], [4.261, 6.503, 5.857], [3.604, 9.2, 9.842], [9.734, 7.301, 13.375], [0.707, 5.04, 6.604], [10.021, 9.576, 10.353], [0.707, 1.94, 7.632], [1.801, 4.531, 11.685], [5.08, 1.998, 7.701], [6.437, 0.071, 12.296], [9.123, 5.67, 23.982], [5.76, 11.187, 21.664], [0.463, 11.175, 19.778], [3.872, 3.083, 25.088], [7.372, 3.084, 25.09], [3.901, 3.544, 19.813], [5.62, 7.032, 25.463], [0.356, 7.614, 18.175], [1.993, 11.155, 21.894], [5.513, 8.518, 21.567], [9.263, 5.947, 21.873], [9.209, 9.802, 19.966], [0.368, 9.807, 23.706], [9.124, 4.228, 25.512], [3.871, 9.806, 23.703], [0.632, 8.616, 19.923], [0.273, 3.365, 19.563], [3.875, 7.084, 23.504], [7.281, 9.024, 19.922], [8.393, 1.992, 17.369], [7.366, 9.805, 23.705], [9.116, 10.919, 23.989], [7.369, 7.086, 23.504], [9.117, 1.784, 25.462], [2.046, 3.118, 21.542], [0.374, 7.252, 21.476], [5.619, 10.922, 23.992], [7.376, 4.556, 23.696], [2.12, 4.225, 25.506], [2.147, 9.99, 20.299], [0.187, 6.161, 19.601], [5.548, 4.796, 20.002], [10.001, 6.795, 16.396], [0.372, 7.086, 23.503], [5.624, 5.672, 23.981], [5.62, 1.787, 25.469], [0.368, 8.329, 25.092], [9.15, 8.422, 21.471], [3.87, 8.33, 25.092], [9.438, 8.998, 18.159], [9.115, 9.474, 25.517], [5.507, 5.958, 21.814], [0.29, 2.025, 21.365], [2.006, 5.935, 21.828], [7.3, 7.472, 21.39], [0.37, 3.083, 25.086], [2.119, 7.03, 25.459], [3.874, 4.554, 23.694], [2.12, 1.784, 25.459], [0.367, 1.835, 23.503], [7.318, 6.027, 20.039], [7.409, 2.098, 21.471], [7.366, 8.33, 25.093], [6.03, 11.362, 18.498], [4.109, 7.019, 18.039], [2.119, 10.917, 23.987], [5.501, 10.01, 19.987], [3.88, 7.362, 21.46], [3.741, 11.207, 20.01], [1.632, 6.089, 14.547], [5.451, 5.626, 18.186], [2.244, 8.52, 21.692], [3.877, 1.835, 23.505], [2.119, 9.473, 25.515], [3.908, 2.214, 21.354], [1.727, 9.617, 17.799], [7.367, 1.836, 23.506], [0.372, 4.555, 23.692], [5.617, 9.477, 25.521], [2.123, 5.669, 23.981], [9.12, 7.032, 25.461], [5.622, 4.23, 25.507], [3.723, 6.109, 19.892], [2.158, 6.964, 17.65], [5.634, 2.558, 12.298], [5.365, 9.554, 14.463], [0.474, 9.337, 15.491], [7.089, 3.262, 19.409], [10.337, 2.635, 17.666], [1.773, 10.236, 16.206], [3.946, 8.653, 19.52], [4.686, 5.134, 13.3], [7.368, 4.765, 12.946], [7.377, 6.008, 15.83], [8.162, 1.093, 19.774], [1.252, 4.227, 16.79], [5.714, 3.245, 21.577], [2.329, 4.848, 15.538], [9.192, 11.14, 21.901], [5.943, 4.016, 13.402], [9.011, 4.76, 20.079], [3.773, 5.442, 16.211], [8.908, 5.448, 16.166], [3.576, 10.722, 16.129], [9.067, 3.209, 21.542], [2.708, 3.547, 14.562], [1.145, 8.162, 13.702], [9.432, 4.402, 14.962], [4.878, 8.426, 16.817], [2.063, 4.637, 20.089]]}, "run_times": ["melt and quench of 2 cells with the learned potential PET-MAD, 64 runs (172 atoms): 3,918 to 6,129 s each on 4 vCPUs (AMD EPYC).", "r²SCAN relaxation in VASP, 125 runs (172 atoms): 1,512 to 23,569 s each on 16 vCPUs (AMD EPYC, Intel Xeon).", "HSE06 single point in VASP, 4 runs (172 atoms): 1,584 to 2,868 s each on 16 vCPUs (AMD EPYC).", "r²SCAN relaxation in VASP, with no result as it passed its time limit, 2 runs: 24,004 s each on 16 vCPUs (AMD EPYC)."]}